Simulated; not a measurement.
{"formula": "La3Mg2Zn", "space_group": "Cmmm", "property": "Bader charges", "method": {"name": "r²SCAN, with Bader's analysis of the density", "program": "our DFT code", "known_error": "In our tests on over 100 crystals, our DFT code's and VASP's mean charges of an element differed by 0.01 e in the median, and by about 0.3 e at most, in perchlorates, where our DFT code's match a calculation with all the electrons."}, "notes": ["Sites are numbered by element in the order of the structure's list, and are given only where an element's atoms differ by 0.05 e or more.", "A Bader charge is not an oxidation state: in a salt it's usually smaller, and in an alloy it also counts how the atoms share the space.", "Our own script averages the atoms' charges, and gives any maximum of the density on a bond between two like atoms of a non-metal or metalloid to those atoms.", "Electrons between the atoms, as in an electride, count as an atom's unless the density has a maximum there."], "caution": "The crystal's structure or ground state is in some doubt; see the notes after the results.", "structure": {"cell": {"a": 5.518, "b": 16.62, "c": 3.874}, "sites": [["La", "2a", 0, 0, 0], ["La", "4i", 0, 0.3454, 0], ["Mg", "4j", 0, 0.177, 0.5], ["Zn", "2c", 0.5, 0, 0.5]], "relaxed_in": "r²SCAN", "starting_structure": "a calculated one from the Alexandria database"}, "values": {"mean_charges_e": {"La": 0.78, "Mg": -0.49, "Zn": -1.36}, "charges_of_unlike_sites_e": {"La1": 0.89, "La2": 0.73}, "mean_basin_volumes_Å3": {"La": 30.4, "Mg": 27.7, "Zn": 30.9}}, "ground_state": {"method": "r²SCAN", "program": "our DFT code", "energy_above_hull_meV_per_atom": 11, "magnetic_order": "none"}, "notes_on_the_results": {"notes": ["The remaining notes are on the crystal's structure and ground state.", "Another structure of this formula, one from Alexandria in space group P4/mmm, lies 7 meV per atom below the crystal."]}, "run_times": {"this_property": ["Our DFT code, r²SCAN single point with Bader charges (6 atoms, 486 k-points): 33 s on 4 vCPUs (Intel Xeon)."]}}